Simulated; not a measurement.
{"formula": "LaNiO2", "space_group": "P4/mmm", "property": "the elastic constants, and the bulk, shear and Young's moduli", "method": {"name": "small strains, starting from the crystal as relaxed in PBE", "program": "our DFT code", "run_in": "PBE", "as_run": ["Our DFT code strained the relaxed crystal, in PBE."], "in_general": "The cell is strained slightly along each independent direction, its atoms are relaxed, and the elastic constants are read from the stresses, in the ground state's own method and magnetic order. The moduli are Hill's means for a dense polycrystal at 0 K. They say how a perfect crystal gives at first, and nothing of when it yields or breaks. Our DFT code, VASP or ABINIT gives the forces and stresses, and our own scripts fit the constants to them. Outside our DFT code they also relax the atoms, and they correct VASP's stress for its cutoff.", "caveats": ["The ground state's runs didn't search the filling of the open d or f shell, so a state of lower energy, perhaps with a gap, may have been missed."]}, "notes": ["Our DFT code strained the relaxed crystal, in PBE."], "values": {"bulk_modulus_in_GPa": 147, "shear_modulus_in_GPa": 62, "Young's_modulus_in_GPa": 164}, "structure": {"cell": {"a": 3.963, "c": 3.385}, "sites": [["La", "1a", 0, 0, 0], ["Ni", "1d", 0.5, 0.5, 0.5], ["O", "2e", 0, 0.5, 0.5]], "relaxed_in": "PBE", "starting_structure": "a calculated one from the Materials Project"}, "notes_on_the_results": {"notes": ["Elastic constants in GPa (atoms relaxed under strains of about 2%, x along a and y in the plane of a and b): C₁₁ = 283, C₁₂ = 129, C₁₃ = 68.7, C₃₃ = 239, C₄₄ = 39.1, C₆₆ = 77.3.", "A polycrystal, by Hill's mean: bulk modulus 147 GPa, shear modulus 62.2 GPa, Young's modulus 164 GPa, Poisson's ratio 0.31."]}, "run_times": {"this_calculation": ["Our DFT code, PBE relaxation in a fixed cell for the elastic constants, 5 runs (8 atoms, 2,880 k-points, spin-polarised, 1 step): 31 s to 2.0 min each on 16 vCPUs, summing to 6.0 min."]}}